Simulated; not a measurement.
{"formula": "TlBi3V2O10", "space_group": "P1", "property": "orbital make-up of the electronic states", "method": {"name": "r²SCAN, with Löwdin's projections of the states", "program": "our DFT code", "known_error": "In our tests on 61 crystals, our DFT code and VASP agreed within 0.05 eV on a centre and 1 point on a share nine times in ten, but another choice of orbitals often changes a share by 10 to 60% of itself, and typically moves a centre by 0.1 eV, or by 0.3 for an early metal's d and 0.7 for a metal's p."}, "notes": ["Our DFT code projects the states on free atoms' orbitals, made orthogonal by Löwdin's method, and our own script averages over energy, so counts and shares are approximate.", "A shell's centre is the mean energy of the middle 80% of its filled states, over all its element's atoms, and its marks are the means around their 10% and 90% points. Its count includes its share of the bonds, so a formally empty shell has one too.", "What a shell has below the lowest energy that is counted, as in the 2s bands of N, O and F, is left out, so its count can be short.", "Energies are from the valence-band top, and states are counted down to −12 eV, or −17 for Tl 6s and Bi 6s. A shell may have gaps between its marks, so its centre is a mean and needn't be a level. Weight in a distant band can pull a mark far out, and the centre too.", "The shares of the highest filled and the lowest empty state are means over any states that are degenerate with them. Those within 0.3 eV can differ, since a flatter band nearby can outweigh that state.", "The rest of the states lies in shells that aren't named, such as most elements' outer s, or in no orbital, as between the atoms. Most metals' empty p shells aren't projected on, so their neighbours' counts and shares take in part of that weight.", "These states are calculated without spin–orbit coupling, which would split Bi 6p and Tl 6p.", "The remaining notes are on the crystal's structure and ground state.", "With spin–orbit coupling a gap in r²SCAN is usually too narrow, so it needn't be nearer the real one than the gap without."], "caution": "The crystal's structure or ground state is in some doubt; see the notes after the results.", "structure": {"cell": {"a": 5.742, "b": 7.153, "c": 7.48, "alpha": 67.2, "beta": 66.52, "gamma": 84.04}, "sites": [["Tl", "1a", 0, 0, 0], ["Bi", "1a", 0.3495, 0.1967, 0.2602], ["Bi", "1a", 0.5553, 0.4347, 0.6972], ["Bi", "1a", 0.9141, 0.5642, 0.9402], ["V", "1a", 0.2864, 0.66, 0.3373], ["V", "1a", 0.6804, 0.9767, 0.6032], ["O", "1a", 0.0601, 0.5671, 0.3058], ["O", "1a", 0.2066, 0.5967, 0.6077], ["O", "1a", 0.2154, 0.3421, 0.9875], ["O", "1a", 0.3274, 0.9224, 0.2007], ["O", "1a", 0.464, 0.1324, 0.7034], ["O", "1a", 0.5538, 0.531, 0.2594], ["O", "1a", 0.6139, 0.7213, 0.7735], ["O", "1a", 0.6673, 0.0092, 0.37], ["O", "1a", 0.7159, 0.3197, 0.9528], ["O", "1a", 0.971, 0.0454, 0.5691]], "relaxed_in": "r²SCAN", "starting_structure": "a guess, made by putting other elements into another crystal's structure, and relaxing or resizing it with learned potentials"}, "values": {"filled_shells": {"Tl 6s": {"electrons_per_atom": 1.8, "centre_eV": -2.52, "lower_mark_eV": -5.1, "upper_mark_eV": -0.1}, "Tl 6p": {"electrons_per_atom": 0.6, "centre_eV": -2.81, "lower_mark_eV": -5.6, "upper_mark_eV": -0.7}, "Bi 6s": {"electrons_per_atom": 1.7, "centre_eV": -8.27, "lower_mark_eV": -10.0, "upper_mark_eV": -1.1}, "Bi 6p": {"electrons_per_atom": 1.3, "centre_eV": -3.88, "lower_mark_eV": -5.1, "upper_mark_eV": -1.6}, "V 3d": {"electrons_per_atom": 3.0, "centre_eV": -3.59, "lower_mark_eV": -4.9, "upper_mark_eV": -2.1}, "O 2p": {"electrons_per_atom": 4.9, "centre_eV": -2.7, "lower_mark_eV": -4.8, "upper_mark_eV": -1.1}}, "shares_within_0.3_eV_of_the_valence_band_top_percent": {"O 2p": 55, "Tl 6s": 30, "Bi 6s": 7, "V 3d": 3, "Tl 6p": 2, "Bi 6p": 2, "the rest": 2}, "shares_within_0.3_eV_of_the_conduction_band_bottom_percent": {"V 3d": 60, "Bi 6p": 18, "O 2p": 16, "Tl 6p": 2, "the rest": 5}, "shares_of_the_highest_filled_state_percent": {"O 2p": 56, "Tl 6s": 30, "Bi 6s": 6, "V 3d": 3, "Tl 6p": 2, "Bi 6p": 1, "the rest": 2}, "shares_of_the_lowest_empty_state_percent": {"V 3d": 59, "Bi 6p": 21, "O 2p": 14, "Tl 6p": 2, "the rest": 4}}, "ground_state": {"method": "r²SCAN", "program": "our DFT code", "energy_above_hull_meV_per_atom": 6, "magnetic_order": "none"}, "notes_on_the_results": {"notes": ["The remaining notes are on the crystal's structure and ground state.", "By learned potentials' estimate, a mixture with Bi₃VO₇ (from OQMD, space group P-1), which is large and not calculated here, lies about 4 meV per atom below the lowest calculated mixture of competing phases. That is too little for an estimate to count, so the energy above the hull may be too low. The estimate rests on a structure that a learned potential relaxed, and DFT didn't.", "Without spin–orbit coupling, a wide gap in r²SCAN of an oxide of Bi is typically within about 10% of the measured edge of absorption."]}, "run_times": {"this_property": ["Our DFT code, r²SCAN single point with density of states (16 atoms, 80 k-points, 891-point k-mesh for the density of states): 2.7 min on 16 vCPUs (Intel Xeon)."]}}